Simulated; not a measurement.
{"formula": "YScSe3", "space_group": "C2", "property": "relaxed structure and formation energy", "method": {"name": "r²SCAN+rVV10", "program": "dft"}, "notes": ["A learned potential took the relaxation's first steps, and DFT finished it. No distortion of lower symmetry was looked for, except any that an order of spins or orbitals brings, so the crystal may be unstable against one.", "The hull is built from a list of measured and predicted phases of these elements, in the same method. Most of those were relaxed by a learned potential and then loosely by DFT, which in a few left the potential's cell as it was.", "In our tests the cohesive energies of 22 transition metals missed by 0.4 eV per atom on average, and a compound carries its elements' errors in proportion.", "A label such as Y1 counts that element's sites, in the structure's order.", "The formation energy is relative to hcp Y (ferromagnetic in r²SCAN+rVV10, unlike the real metal; the moments lower that metal by about 40 meV per Y atom), hcp Sc (ferromagnetic in r²SCAN+rVV10, unlike the real metal; the moments lower that metal by about 40 meV per Sc atom) and trigonal Se.", "Our list of phases has no other structure of this formula, so none was compared."], "caution": "Some of these results are doubtful; see the notes after them.", "values": {"formation_energy_eV_per_atom": -2.059, "energy_above_hull_meV_per_atom": 25, "cohesive_energy_eV_per_atom": 5.39, "band_gap_eV": 1.01, "gap_is_direct": false, "least_direct_gap_eV": 1.75, "density_g_per_cm3": 4.76, "volume_Å3_per_atom": 25.88, "magnetic_order": "none", "dimensions_of_bonding": 3, "is_polar": true, "nearest_neighbours_Å": {"Sc–Se": 2.69, "Y–Se": 2.8}, "neighbours": {"Y1 and Y2": "6 Se at 2.80 to 2.89 Å [YSe₆ octahedron, angles 85 to 93°]", "Sc1 and Sc2": "6 Se at 2.69 to 2.81 Å [ScSe₆ octahedron, angles 87 to 93°]", "Se1 and Se2": "2 Sc at 2.69 to 2.72 Å and 2 Y at 2.83 to 2.89 Å", "Se3": "2 Sc at 2.74 and 2.81 Å and 2 Y at 2.80 and 2.82 Å"}, "shortest_distances_of_other_pairs_Å": {"Y–Sc": 3.89, "Sc–Sc": 3.9, "Y–Y": 3.94}, "lowest_mixture_of_other_formulas": [{"formula": "Sc2Se3", "space_group": "Fddd", "share_of_atoms": 0.5, "formation_energy_eV_per_atom": -1.976, "structure_is_from": "the Materials Project"}, {"formula": "Y2Se3", "space_group": "Fddd", "share_of_atoms": 0.5, "formation_energy_eV_per_atom": -2.192, "structure_is_from": "the Materials Project"}], "energy_above_that_mixture_meV_per_atom": 25}, "structure": {"cell": {"a": 6.935, "b": 11.879, "c": 6.69, "beta": 110.1}, "sites": [["Y", "2a", 0, 0, 0], ["Y", "2a", 0, 0.3314, 0], ["Sc", "2a", 0, 0.6672, 0], ["Sc", "2b", 0, 0.4987, 0.5], ["Se", "4c", 0.2304, 0.6647, 0.7486], ["Se", "4c", 0.2378, 0.508, 0.2553], ["Se", "4c", 0.2476, 0.3338, 0.7423]], "relaxed_in": "r²SCAN+rVV10", "before_relaxation": {"source": "a calculated one from the Alexandria database", "space_group": "C2", "cell": {"a": 6.989, "b": 11.969, "c": 6.759, "beta": 110.09}, "sites": [["Y", "2a", 0, 0, 0], ["Y", "2a", 0, 0.3318, 0], ["Sc", "2a", 0, 0.6665, 0], ["Sc", "2b", 0, 0.4986, 0.5], ["Se", "4c", 0.2302, 0.6644, 0.7497], ["Se", "4c", 0.2371, 0.5081, 0.2549], ["Se", "4c", 0.2473, 0.3343, 0.7431]]}}, "notes_on_the_results": {"notes": ["Through its 6 Se, each Y shares edges with 3 Y and 5 Sc, and corners with 2 Sc. Through its 6 Se, Sc1 shares edges with 6 Y and 2 Sc, and corners with 2 Sc (Sc–Se–Sc 179°). Through its 6 Se, Sc2 shares edges with 4 Y and 2 Sc, and corners with 4 Y and 2 Sc (Sc–Se–Sc 179°).", "No moments survive from a start with parallel spins.", "The band gap is indirect, from Γ to the zone-boundary point k = (0, 1, 0). The least direct gap lies at the zone-boundary point k = (0, 1, 0). Here k is in the reciprocal axes of the conventional cell.", "At its size, the gap in r²SCAN+rVV10 is typically 20 to 40% too narrow, by our tests, and can be under half the real one."], "on_the_method": {"known_error": "On compounds with a large volume per atom in our tests, it missed measured formation enthalpies by 0.06 eV per atom and volumes by 1.7% on average. Its competing phases and elements may have used any of our builds. Put on one zero, their energies agreed within 0.13 meV per atom in nine of ten, but about one magnetic run in fifty ended in another state."}}, "run_times": {"relaxation_and_ground_state": ["The learned potential PET-MAD, first guess at the structure, which DFT may not use (10 atoms): 11 s on 4 vCPUs (Intel Xeon).", "r²SCAN+rVV10 single point (10 atoms, 36 k-points, spin-polarised): 19 s on 4 vCPUs (AMD EPYC).", "r²SCAN+rVV10 single point (10 atoms, 180 k-points): 11 s on 16 vCPUs (AMD EPYC).", "r²SCAN+rVV10 relaxation (10 atoms, 36 k-points, 5 steps): 10 s on 16 vCPUs (AMD EPYC).", "r²SCAN+rVV10 single point with band energies (10 atoms, 36 k-points, bands at 68 k-points): 11 s on 16 vCPUs (AMD EPYC).", "r²SCAN+rVV10 single point with band energies (10 atoms, 36 k-points, bands at 18 k-points): 11 s on 4 vCPUs (AMD EPYC).", "Together these used 11 vCPU-minutes."]}}